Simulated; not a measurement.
{"kind": "a ferroelectric domain wall in a random alloy", "material": "Al₀.₈₃₃Ga₀.₁₆₇N", "phase": "wurtzite (P6₃mc), whose non-polar parent has flat hexagonal layers. That phase is assumed, and needn't be the stable one, nor switch in practice", "condition": "on its own relaxed lattice", "wall": "180° wall on (10-10), the zigzag inversion boundary IDB*", "method": "Plane-wave PAW DFT at 0 K, with no applied field and no zero-point energy, in the DFT code, whose builds are named with the runs below. The main method is r²SCAN+rVV10, on whose forces the structures were relaxed. The periodic cell has 216 sites and two walls, and is 24 Å long. It holds one random arrangement (number 1), with the guests spread evenly over the planes, and its lattice is the single domain's, relaxed in the host's shape. The wall's energy is the mean of four walls, from two cells in which the domains have changed places, so that the alloy's local preference for either domain cancels. One wall was then put at four places, 2.7 Å apart, which climbing elastic bands join, with the wall held flat, so that all the rows of atoms in one plane reverse together. A wall that moves row by row meets lower barriers. The learned potential PET-MAD proposed starts and steps. It relaxed 6 shaken copies of each single domain, 11 of each place of the wall and several starting paths for each band, and DFT tried the lowest. A copy of a single domain in which a row had reversed wasn't counted, though in a rich alloy one can be lower. The values in r²SCAN, PBEsol, LDA and HSE06 are single points on the main method's structures, stretched as each one's lattice of the pure host is, which tend to agree better than separate relaxations would. In a rich alloy the pure host's stretch leaves the other methods under stress. The DFT code's energies are on a shifted 2×2×1 k-mesh, at a cutoff of 540 eV (510 in HSE06). Its search for lower electronic states was on for each of those points, which were closed shells, without spin.", "numerical_checks": "One arrangement in a small cell is only a sample. Along one series of AlScN the wall's energy strayed from a smooth trend by up to about 20%. Barriers hold only for the cell that is named, since in AlN eight lone defects' effects on one changed by 100% of their mean size, on average, in a cell of twice the area.", "series": ["The 180° wall on (10-10), the zigzag inversion boundary IDB*, in AlN alloyed with Ga, in arrangement 1, changing the share of its Al that is replaced", "The 180° wall on (10-10), the zigzag inversion boundary IDB*, in AlN with about 17% of its Al replaced, in arrangement 1, changing the guests"], "lab_check": "No measured barrier or binding energy was found, nor any directly measured wall energy, so those are unchecked. The main method met five of six marks on walls' structure and gap, which were set beforehand. At GaN's (10-10) wall one domain's Ga layers lie 7.5 pm along c from the other's N layers, against a measured 8 ± 1 (7% less), and the wall expands by 4.7 pm, against 0 ± 4, which is the miss (1.7% of the planes' spacing; Labat et al., doi:10.1021/acsnano.5b03857). That plane is lower than (11-20), as is seen. The gap there is unchanged within 0.4%, where luminescence suggests a fall of 0.55% (arXiv:1607.04036). That met its mark only barely, so small changes of a gap shouldn't be trusted. In GaN with 31% Sc, the steps between facing columns are 2% larger for the metals, and 15% smaller for N, than those imaged in a film that its authors modelled at that share (arXiv:2312.08645).", "wall_energy_mJ_per_m2": {"r²SCAN+rVV10": 274, "r²SCAN": 261, "PBEsol": 266, "LDA": 282, "HSE06": 262}, "mean_barrier_of_the_three_steps_in_both_directions_mJ_per_m2": {"r²SCAN+rVV10": 563, "r²SCAN": 562, "PBEsol": 517, "LDA": 545, "HSE06": 558}, "agreement": "The methods agree on the sign of the wall's energy, and span 7% of the largest value. The methods agree on the sign of the mean barrier to one step of the wall, and span 8% of the largest value.", "frame": "The wall lies in the xy plane, with the domain A above it and B below, and a step moves it upwards, so that B grows. From the non-polar parent, A's cations are shifted against its anions towards +x, and B's towards −x, and at a 90° wall both towards +z as well. A row is a line of atoms along x.", "steps": [{"band": 1, "cations_in_the_rows_that_reverse": {"Al": 10, "Ga": 2}, "barrier_upwards_and_downwards_eV": {"r²SCAN+rVV10": [3.15, 3.133], "r²SCAN": [3.149, 3.133], "PBEsol": [2.914, 2.899], "LDA": [3.024, 3.013], "HSE06": [3.119, 3.108]}}, {"band": 2, "cations_in_the_rows_that_reverse": {"Al": 10, "Ga": 2}, "barrier_upwards_and_downwards_eV": {"r²SCAN+rVV10": [3.331, 3.35], "r²SCAN": [3.334, 3.352], "PBEsol": [3.072, 3.09], "LDA": [3.186, 3.201], "HSE06": [3.305, 3.319]}}, {"band": 3, "cations_in_the_rows_that_reverse": {"Al": 10, "Ga": 2}, "barrier_upwards_and_downwards_eV": {"r²SCAN+rVV10": [3.398, 3.388], "r²SCAN": [3.4, 3.392], "PBEsol": [3.134, 3.125], "LDA": [3.246, 3.237], "HSE06": [3.366, 3.357]}}], "in_r²SCAN+rVV10": {"lattice_Å": {"a": 3.115, "c": 5.013}, "shift_between_the_domains_as_a_share_of_the_pure_host's": 1.019, "wall's_area_in_the_cell_Å2": 93.7, "pure_host's_wall_energy_mJ_per_m2": 257, "bonds_and_charges": {"about": "An ion's neighbours are the counter-ions within 1.27 times the mean of its three shortest bonds.", "in_a_single_domain": {"Al": {"ions_by_number_of_neighbours": {"4": 90}, "shortest_mean_longest_bond_Å": [1.874, 1.89, 1.91], "least_and_most_Bader_charge": [2.5, 2.5]}, "N": {"least_and_most_Bader_charge": [-2.5, -1.88]}, "Ga": {"ions_by_number_of_neighbours": {"4": 18}, "shortest_mean_longest_bond_Å": [1.926, 1.942, 1.959], "least_and_most_Bader_charge": [1.65, 1.66]}}, "within_2.9_Å_of_the_walls": {"Al": {"ions_by_number_of_neighbours": {"4": 40}, "shortest_mean_longest_bond_Å": [1.86, 1.884, 1.926], "least_and_most_Bader_charge": [2.5, 2.51]}, "N": {"least_and_most_Bader_charge": [-2.51, -2.08]}, "Ga": {"ions_by_number_of_neighbours": {"4": 8}, "shortest_mean_longest_bond_Å": [1.914, 1.937, 2.0], "least_and_most_Bader_charge": [1.66, 1.68]}}}}, "gap_on_the_k-mesh,_which_misses_Γ,_in_a_single_domain_and_with_the_walls_eV": {"r²SCAN+rVV10": [5.12, 5.02], "HSE06": [5.93, 5.83]}, "structure_in_r²SCAN+rVV10": {"about": "The atoms within 2.9 Å of the plane where the domains were joined, in Å.", "cell": [[10.025, 0.0, 0.0], [0.0, 9.344, 0.0], [0.018, 1.558, 24.343]], "atoms": ["Al -0.363 6.218 -1.793", "N 2.758 6.223 -1.779", "Al -0.355 0.003 -1.804", "N 2.687 0.002 -1.811", "Al -0.364 3.122 -1.801", "N 2.753 3.117 -1.814", "Al 4.643 6.214 -1.795", "N 7.779 6.183 -1.829", "Ga 4.634 0.009 -1.791", "N 7.783 0.038 -1.832", "Al 4.647 3.121 -1.803", "N 7.769 3.121 -1.816", "Al 2.144 7.780 -0.946", "N 0.219 7.783 -0.940", "Al 2.137 1.570 -0.951", "N 0.218 1.564 -0.939", "Al 2.164 4.664 -0.933", "N 0.244 4.668 -0.931", "Ga 7.187 7.786 -0.954", "N 5.201 7.751 -0.905", "Al 7.182 1.571 -0.942", "N 5.262 1.599 -0.913", "Al 7.155 4.658 -0.948", "N 5.235 4.667 -0.932", "Al 0.334 7.789 0.948", "N 2.248 7.756 0.926", "Al 0.321 1.563 0.946", "N 2.239 1.594 0.921", "Al 0.350 4.664 0.952", "N 2.271 4.666 0.949", "Al 5.345 7.781 0.966", "N 7.256 7.820 0.978", "Al 5.367 1.568 0.960", "N 7.289 1.562 0.939", "Al 5.334 4.667 0.953", "N 7.251 4.631 0.923", "Ga 2.858 9.350 1.808", "N -0.255 9.345 1.822", "Al 2.858 3.113 1.808", "N -0.265 3.119 1.819", "Al 2.857 6.225 1.805", "N -0.209 6.224 1.821", "Al 7.874 9.363 1.814", "N 4.798 9.352 1.823", "Al 7.871 3.111 1.807", "N 4.751 3.111 1.830", "Ga 7.876 6.212 1.811", "N 4.750 6.224 1.828"]}, "run_times": ["r²SCAN+rVV10 relaxation of the unit cell, with starts or steps proposed by the learned potential PET-MAD, and its Berry phases (4 atoms): 26 s on 8 vCPUs (AMD EPYC).", "r²SCAN+rVV10 relaxations and elastic bands of a clean wall in the DFT code, with starts or steps proposed by the learned potential PET-MAD (36 atoms): 259 s on 8 vCPUs (AMD EPYC).", "r²SCAN+rVV10 single points, with a search for lower electronic states, 2 runs (36 to 216 atoms): 39 to 859 s each on 8 vCPUs (AMD EPYC).", "r²SCAN+rVV10 relaxations of the alloy's two single domains, in the DFT code, with starts or steps proposed by the learned potential PET-MAD (216 atoms): 255 s on 8 vCPUs (AMD EPYC).", "r²SCAN+rVV10 relaxations of the alloy with the wall at one place, in the DFT code, with starts or steps proposed by the learned potential PET-MAD, 5 runs (216 atoms): 156 to 168 s each on 8 vCPUs (AMD EPYC).", "r²SCAN+rVV10 elastic bands of one step of the wall, in the DFT code, with starts or steps proposed by the learned potential PET-MAD, 3 runs (216 atoms): 972 to 988 s each on 8 vCPUs (AMD EPYC).", "r²SCAN relaxation of the unit cell, with starts or steps proposed by the learned potential PET-MAD, and its Berry phases (4 atoms): 22 s on 8 vCPUs (AMD EPYC).", "r²SCAN single points, with a search for lower electronic states (216 atoms): 495 s on 8 vCPUs (AMD EPYC).", "PBEsol relaxation of the unit cell, with starts or steps proposed by the learned potential PET-MAD, and its Berry phases (4 atoms): 20 s on 8 vCPUs (AMD EPYC).", "PBEsol single points, with a search for lower electronic states (216 atoms): 335 s on 8 vCPUs (AMD EPYC).", "LDA relaxation of the unit cell, with starts or steps proposed by the learned potential PET-MAD, and its Berry phases (4 atoms): 17 s on 8 vCPUs (AMD EPYC).", "LDA single points, with a search for lower electronic states (216 atoms): 254 s on 8 vCPUs (AMD EPYC).", "HSE06 relaxation of the unit cell, with starts or steps proposed by the learned potential PET-MAD (4 atoms): 19 s on 8 vCPUs (AMD EPYC).", "HSE06 single points, with a search for lower electronic states (216 atoms): 133 s on one H200."]}